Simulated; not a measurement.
{"formula": "Rh2IrTe6", "space_group": "C2/m", "property": "relaxed structure and formation energy", "method": {"name": "r²SCAN", "program": "our DFT code", "known_error": "On compounds other than oxides and halides in our tests, it missed measured formation enthalpies by 0.06 eV per atom and volumes by 1.6% on average. Its competing phases and elements may have used any of our builds. Put on one zero, their energies agreed within 0.13 meV per atom in nine of ten, but about one magnetic run in fifty ended in another state."}, "notes": ["A learned potential took the relaxation's first steps, and DFT finished it. No distortion of lower symmetry was looked for, except any that an order of spins or orbitals brings, so the crystal may be unstable against one.", "The values with spin–orbit coupling rest on a further run, with no atom moved. All the others leave it out. In our tests on six compounds, our DFT code and VASP differed by 0.01 eV per atom on average in the coupling's effect on the formation energy.", "The hull is built from a list of measured and predicted phases of these elements, in the same method. Most of those were relaxed by a learned potential and then loosely by DFT, which in a few left the potential's cell as it was.", "In our tests the cohesive energies of 22 transition metals missed by 0.4 eV per atom on average, and a compound carries its elements' errors in proportion.", "The states at the Fermi level are averaged over about 0.1 eV.", "A label such as Te1 counts that element's sites, in the structure's order.", "The formation energy is relative to fcc Rh, fcc Ir and trigonal Te.", "Our list of phases has no other structure of this formula, so none was compared."], "structure": {"cell": {"a": 20.096, "b": 4.02, "c": 5.377, "beta": 90.18}, "sites": [["Rh", "4i", 0.3409, 0, 0.5064], ["Ir", "2a", 0, 0, 0], ["Te", "4i", 0.1211, 0, 0.2092], ["Te", "4i", 0.2187, 0, 0.7374], ["Te", "4i", 0.4558, 0, 0.2801]], "relaxed_in": "r²SCAN", "before_relaxation": {"source": "a calculated one, made by putting other elements into a structure from the Materials Project or the Crystallography Open Database and relaxing it with the learned potential PET-OMat", "space_group": "C2/m", "cell": {"a": 20.141, "b": 4.055, "c": 5.412, "beta": 90.31}, "sites": [["Rh", "4i", 0.3408, 0, 0.5024], ["Ir", "2a", 0, 0, 0], ["Te", "4i", 0.1207, 0, 0.2138], ["Te", "4i", 0.2195, 0, 0.7389], ["Te", "4i", 0.4557, 0, 0.278]]}}, "values": {"formation_energy_eV_per_atom": -0.428, "energy_above_hull_meV_per_atom": 0, "cohesive_energy_eV_per_atom": 3.94, "band_gap_eV": 0.0, "states_at_fermi_level_per_eV_per_atom": 0.17, "unenhanced_sommerfeld_coefficient_mJ_per_K2_per_mol_of_atoms": 0.39, "density_g_per_cm3": 8.9, "volume_Å3_per_atom": 24.13, "magnetic_order": "none", "formation_energy_with_spin_orbit_eV_per_atom": -0.415, "band_gap_with_spin_orbit_eV": 0.0, "states_at_fermi_level_with_spin_orbit_per_eV_per_atom": 0.17, "dimensions_of_bonding": 3, "is_polar": false, "nearest_neighbours_Å": {"Rh–Te": 2.61, "Ir–Te": 2.67}, "neighbours": {"Rh": "6 Te at 2.61 to 2.76 Å [RhTe₆ octahedron, angles 80 to 100°]", "Ir": "6 Te (4 at 2.67 and 2 at 2.68 Å) [IrTe₆ octahedron, angles 82 to 98°]", "Te1": "2 Rh at 2.64 Å, 1 Ir at 2.68 Å and 1 Te at 3.21 Å", "Te2": "3 Rh (2 at 2.68 and 1 at 2.76 Å) and 1 Te at 3.21 Å", "Te3": "1 Rh at 2.61 Å, 2 Ir at 2.67 Å and 1 Te at 2.95 Å"}, "lowest_mixture_of_other_formulas": [{"formula": "RhTe2", "space_group": "C2/m", "share_of_atoms": 0.5, "formation_energy_eV_per_atom": -0.469, "structure_is_by_analogy": true}, {"formula": "RhIr2Te6", "space_group": "C2/m", "share_of_atoms": 0.5, "formation_energy_eV_per_atom": -0.385, "structure_is_from": "OQMD"}], "energy_above_that_mixture_meV_per_atom": 0}, "notes_on_the_results": {"notes": ["Through its 6 Te, Rh shares edges with 4 Rh, and corners with 4 Ir. Through its 6 Te, Ir shares edges with 2 Ir, and corners with 8 Rh.", "The RhTe₂ in the mixture lies 37 meV per atom below a measured form, which is in space group Pa-3 (COD 4124648).", "The relaxed crystal is itself among the listed phases, one from OQMD.", "No lower state came from starting with parallel spins."]}, "run_times": {"relaxation_and_ground_state": ["The learned potential PET-MAD, first guess at the structure, which DFT may not use (9 atoms): 20 s on 4 vCPUs (AMD EPYC).", "Our DFT code, r²SCAN single point, 2 runs (9 atoms): 12 s (160 k-points, light settings) and 13 s (48 k-points, spin-polarised) on 4 vCPUs (AMD EPYC).", "Our DFT code, r²SCAN single point, 3 runs (9 atoms): from 9 s (160 k-points, spin-polarised, light settings) to 13 s (400 k-points) on 16 vCPUs (AMD EPYC), summing to 32 s.", "Our DFT code, r²SCAN relaxation (9 atoms, 200 k-points, 6 steps): 16 s on 16 vCPUs (AMD EPYC).", "Our DFT code, r²SCAN single point with band energies (9 atoms, 200 k-points, bands at 264 k-points): 20 s on 16 vCPUs (AMD EPYC).", "Our DFT code, r²SCAN single point with density of states (9 atoms, 100 k-points, 800-point k-mesh for the density of states): 13 s on 16 vCPUs (AMD EPYC).", "Our DFT code, r²SCAN+SOC single point with density of states (9 atoms, 100 k-points, 800-point k-mesh for the density of states): 44 s on 16 vCPUs (AMD EPYC).", "Together these used 36 vCPU-minutes."]}}